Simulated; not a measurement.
{"material": "amorphous Sb₁₇Se₈₃", "family": "selector and phase-change alloys", "design": {"base": "Se", "second": "Sb", "second_percent": 17, "third": null, "third_percent": 0, "fourth": null, "fourth_percent": 0}, "nominal_atomic_percent": {"Sb": 17.0, "Se": 83.0}, "method": "A learned potential (a NEP) made 4 melts of about 100 atoms at 1400 K. The DFT code then cooled them on r²SCAN+rVV10's own forces, from 1200 to 300 K at 14 K/ps under 0.3 GPa, at Γ, with large-core PAW datasets, a cutoff of 300 eV, a smearing of 0.15 eV, steps of 10 fs and a loose convergence of the electrons. It then relaxed the atoms and the volume at 0 K, with its usual datasets. The load was chosen to bring six trial glasses near their measured densities when a learned potential cooled them. So fast a quench leaves more disorder than a real glass has, and the composition may really crystallise or unmix. The DFT code calculated the cells in r²SCAN+rVV10 at Γ, without spin. A cell counts as relaxed if no force is over 0.15 eV/Å. A learned potential proposes how the ions follow a strain or a field, and directions in which it slides are pinned. That can leave one cell's modulus a fifth too high. The moduli are Voigt's averages, an upper bound. Neighbours are counted within 0.4 Å of the sum of their covalent radii but not across four-membered rings, and their means are over the atoms. The mean bond length averages each kind of bond's median. The formation energy is from the elements' crystals, in the same build and at the same cutoff but on their own k-meshes, with no correction. The electrons' responses are plain r²SCAN's. ε∞ and the Born charges are by perturbation theory, on a shifted 2×2×2 mesh. The spectrum is the DFT code's, of independent electrons on a 2×2×2 mesh, with the empty bands raised by HSE06's shift. Tauc's line is fitted where α is 100,000 to 400,000 per cm. The index is at 1550 nm, from that spectrum alone. The index leaves out the defects' absorption, below the Tauc gap or under 0.25 eV in r²SCAN. From that cut up to the foot of the range of Tauc's fit, or to 0.2 eV above the cut if that is higher, ε₂ is capped by a curve of Tauc's form, (1 − cut/E)², which is scaled to meet the spectrum there, so that ε₂ falls to zero with no step. That shape is a choice. The index's standard error holds the cut and the cap still. A nearly gapless cell's index can be a fifth from the others'. In plain r²SCAN the mean gap of the cells is 1.10 eV at Γ, but 1.02 eV on the spectrum's mesh, so a gap at Γ can overstate a cell's band gap.", "check_against_measurements": "None of these values has been checked against measurements.", "density_g_per_cm3": {"mean": 4.56, "standard_error": 0.026, "cells": 4}, "youngs_modulus_gpa": null, "refractive_index": {"mean": 2.793, "standard_error": 0.013, "cells": 4}, "static_dielectric_constant": {"mean": 11.311, "standard_error": 0.432, "cells": 4}, "tauc_gap_ev": {"mean": 1.496, "standard_error": 0.033, "cells": 4}, "mean_coordination": {"mean": 2.19, "standard_error": 0.008, "cells": 4}, "mean_bond_length_angstrom": {"mean": 2.482, "standard_error": 0.001, "cells": 4}, "formation_energy_ev_per_atom": {"mean": -0.019, "standard_error": 0.003, "cells": 4}, "reuss_lower_bound_on_youngs_modulus_gpa": null, "neighbours": {"Sb": {"Se": {"number": 3.074, "median_distance_angstrom": 2.621}}, "Se": {"Sb": {"number": 0.628, "median_distance_angstrom": 2.621}, "Se": {"number": 1.381, "median_distance_angstrom": 2.356}}}, "spectrum": {"note": "Near and below the gap it includes the defect states that so fast a quench leaves. There one cell's transition can dominate, and so coarse a mesh can exaggerate it.", "photon_energy_ev": [0.5, 1.0, 1.5, 2.0, 2.5, 3.0, 3.5, 4.0, 4.5], "epsilon_2": [0.0, 0.003, 0.153, 1.866, 5.234, 7.84, 9.297, 9.828, 9.492]}, "each_cells_hse06_gap_between_levels_at_gamma_ev": [1.65, 1.676, 1.083, 1.813], "hse06_shift_of_the_spectrum_ev": 0.515, "each_cells_refractive_index": [2.832, 2.786, 2.774, 2.781], "notes_on_the_results": {"why_null": "Values of youngs_modulus_gpa and reuss_lower_bound_on_youngs_modulus_gpa that aren't known to be sound are left out.", "remarks": ["HSE06's highest filled and lowest empty levels at Γ may be a defect's.", "HSE06's shift is how much further apart it puts the six levels on each side of the gap, on average, than r²SCAN does.", "Tauc's line is fitted to the cells' mean r²SCAN spectrum of independent electrons, raised by HSE06's shift, where α is 100,000 to 400,000 cm⁻¹.", "The cells that have a spectrum have a mean density of 4.560 g/cm³.", "The index depends on the place and the shape of its cut. With a linear ramp from 0.2 eV below the cut to 0.2 eV above it, in place of the cap, it would be 2.795."]}, "run_times": ["melt and quench on a learned NEP in LAMMPS, and an anneal on PET-MAD-S 1.6, of which only 4 hot melts are used here, 6 runs (97 to 104 atoms): 671 to 757 s each on 4 vCPUs (Intel Xeon).", "r²SCAN+rVV10 dynamics in the DFT code, for one of a quench's four stages, 16 runs (97 to 104 atoms): 3,116 to 11,450 s each on 16 vCPUs (Intel Xeon).", "r²SCAN+rVV10 relaxation, 4 runs (97 to 104 atoms): 178 to 486 s each on 8 vCPUs (AMD EPYC, Intel Xeon).", "r²SCAN+rVV10 elastic constants in the DFT code, with the ions' moves proposed by the learned potential PET-MAD-S 1.6, 4 runs (97 to 104 atoms): 193 to 706 s each on 16 vCPUs (Intel Xeon).", "r²SCAN optical spectrum and HSE06 levels in the DFT code, 4 runs (97 to 104 atoms): 183 to 299 s each on 16 vCPUs (Intel Xeon).", "r²SCAN response to a field in the DFT code, 4 runs (97 to 104 atoms): 494 to 2,886 s each on 16 vCPUs (AMD EPYC, Intel Xeon).", "r²SCAN+rVV10 force constants in the DFT code, along moves proposed by the learned potential PET-MAD-S 1.6, 4 runs (97 to 104 atoms): 146 to 297 s each on 16 vCPUs (AMD EPYC, Intel Xeon)."]}